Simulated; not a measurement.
{"material": "amorphous SiO₂/largely crystalline HfO₂ with an oxide layer of 75% Na and 25% In", "family": "dipole layers between amorphous silica and largely crystalline hafnia", "design": {"dopant": "In", "codopant": "Na", "share": 75}, "added_cations_1e14_per_cm2": {"In": 1.81, "Na": 5.44}, "method": "Learned potentials made this structure. NEP89 quenched the two films, and PET-MAD relaxed them, and then, with every mass set to 25 u, melted the middle of the stack at 5000 K, held it at 3200 K for 4.5 ps, cooled it to 1400 K in 9 ps and then to 100 K, and relaxed it. r²SCAN at 500 eV (PAW, Γ point, dipole correction) then relaxed it for up to 12 steps, towards 0.12 eV/Å. Atoms tagged 0 stayed where the potentials put them, and those tagged 2 moved as one body. The undoped stacks' and crystalline oxides' values were calculated beforehand in the DFT code, with the same PAW files. A threshold shift is the vacuum step of a blank, which is the same stack with a layer of HfO₂, less this stack's.", "check_against_measurements": "This method missed its check: for six elements, differences between mean shifts were 0.32 V off, where 0.25 was allowed and predicting no change gives 0.44. That supports a large change's direction, and not its size. The other quantities are unchecked. No measured shift was compared for In. No measured shift was compared for Na.", "limits": "There is no silicon channel, gate metal or fixed charge, and the layer was put at the interface by hand. The potentials have no explicit long-range electrostatics. PET-MAD's energies favour large dipoles more than r²SCAN's do, so it probably exaggerates differences between layers. The slab's free faces can set its gap. The melt's height is fixed by an assumed volume for each oxide, which the added thickness mostly repeats.", "note": "This is one small glass. Its step scatters from glass to glass by 0.6 to 1.2 V, depending on the layer, so only the mean of many is a prediction. A state's shares are as the DFT code divides it among the atoms, and another division would give other shares.", "zero_of_the_shifts": "The blank only adds HfO₂ to HfO₂, which should shift nothing, yet its vacuum step lies 0.26 ± 0.05 V from that of the stack with no layer, for an unknown cause. So the zero of these shifts is unsure by about that much, and those from the blank were mostly more negative than the measured ones.", "threshold_shift_of_all_cells_V": {"mean": -1.382, "standard_error": 0.087, "cells": 126, "mean_from_the_stack_with_no_layer": -1.115}, "r2SCAN": {"vacuum_step_hafnia_less_silica_eV": 0.219, "slab_gap_eV": 3.751, "highest_filled_state_shares": {"O": 0.94, "Si": 0.0, "Hf": 0.03, "Na": 0.01, "In": 0.02}, "lowest_empty_state_shares": {"O": 0.61, "Si": 0.11, "Hf": 0.06, "Na": 0.09, "In": 0.13}, "threshold_shift_V": -1.763, "largest_force_left_eV_per_angstrom": 0.259, "dopants": {"In": {"effective_coordination_number": 4.41, "oxygen_bond_angstrom": 2.092, "share_of_its_oxygens_on_Si": 0.44, "share_of_its_oxygens_on_Hf": 0.56}, "Na": {"effective_coordination_number": 4.19, "oxygen_bond_angstrom": 2.382, "share_of_its_oxygens_on_Si": 0.57, "share_of_its_oxygens_on_Hf": 0.48}}, "Si_O_Si_bridges": 43, "oxygens_on_one_Si": 10, "O_O_bonds": 0}, "structure_from_the_learned_potentials": {"cell_angstrom": [10.5, 10.5, 28.0], "elements": "O Si Si Si O O O Si O O O O O O O Si O O Si Si O O Si O O Si O O Si O Si O Si O Si O O O Si O O O O O Si Si O O O Si O O O O Si O O Si O O O O O Si O Si O Si Si Si O O O O O Hf O Hf O O Hf Hf Hf Hf Hf O O O Hf O O O O Hf O Hf O O O O O O O O O O O O O Hf O Hf Hf O Hf Hf O O O O Hf Hf O O O Hf O O Hf O Hf Hf Hf O O O Hf O O O O Hf O O O Na Na Na In Na O O O O O Na In Na", "tags": "11101010011010101100010010001110100001111110111101101010100001010011101011112111111121212122222122121222122212212221111121112221112222112212212111111111111111", "positions_angstrom": [[10.156, 6.666, 13.153], [7.387, 8.707, 10.141], [0.864, 7.07, 12.186], [6.634, 8.382, 7.265], [1.135, 0.232, 15.764], [3.826, 2.789, 8.58], [8.243, 9.951, 10.667], [9.465, 2.589, 8.033], [0.504, 2.255, 7.569], [6.636, 7.66, 13.647], [0.305, 7.686, 10.765], [0.215, 10.23, 7.527], [6.201, 8.48, 11.187], [9.564, 5.928, 5.846], [5.755, 3.393, 13.31], [0.152, 10.073, 5.891], [0.551, 3.195, 11.317], [6.717, 3.457, 10.827], [8.408, 1.641, 5.596], [4.251, 2.934, 7.04], [5.741, 6.997, 7.267], [3.207, 8.793, 10.708], [5.97, 5.375, 7.188], [7.142, 5.053, 6.124], [6.427, 5.952, 11.374], [5.689, 0.572, 5.858], [8.088, 7.968, 6.722], [10.138, 7.206, 8.156], [0.014, 1.832, 10.658], [1.6, 5.636, 11.764], [6.087, 4.817, 10.248], [8.391, 1.663, 7.231], [3.432, 3.561, 9.951], [6.766, 9.087, 8.707], [2.854, 0.858, 5.904], [1.548, 0.157, 5.232], [4.211, 0.313, 5.188], [1.168, 1.009, 9.777], [9.823, 6.918, 9.715], [10.395, 2.425, 14.191], [4.443, 4.86, 10.206], [8.627, 9.861, 13.387], [2.049, 4.397, 9.556], [4.683, 4.481, 6.741], [10.069, 6.31, 14.748], [3.373, 8.568, 12.269], [9.456, 4.83, 14.982], [9.351, 2.249, 9.602], [3.076, 2.492, 5.979], [9.125, 3.362, 14.383], [10.089, 5.341, 10.046], [6.43, 4.784, 8.624], [8.301, 7.375, 9.969], [9.149, 4.119, 7.636], [5.935, 7.278, 12.253], [2.651, 0.53, 7.514], [1.911, 8.025, 12.913], [9.586, 7.378, 6.623], [9.504, 0.503, 5.198], [8.792, 3.213, 5.197], [6.974, 1.133, 5.008], [3.433, 2.65, 11.224], [6.045, 9.573, 6.352], [7.001, 2.983, 12.368], [5.433, 1.809, 6.895], [8.686, 4.574, 6.143], [9.908, 0.931, 11.833], [8.424, 0.251, 12.055], [0.899, 4.625, 10.68], [1.196, 0.878, 8.148], [8.369, 3.628, 12.938], [10.424, 8.464, 5.725], [8.324, 2.402, 19.35], [3.013, 2.59, 17.37], [1.403, 2.534, 19.355], [8.164, 1.29, 17.336], [10.138, 1.14, 21.177], [3.09, 3.924, 18.817], [5.042, 5.102, 19.011], [8.297, 7.842, 19.361], [4.815, 1.312, 17.599], [10.069, 3.606, 18.88], [10.078, 8.944, 18.911], [6.646, 9.164, 18.781], [6.638, 4.919, 22.566], [1.039, 4.96, 18.5], [4.89, 8.871, 22.93], [4.78, 2.572, 19.308], [4.89, 7.503, 21.46], [3.216, 5.356, 17.327], [3.134, 3.668, 20.98], [6.638, 6.386, 21.171], [10.142, 3.668, 20.983], [10.138, 4.917, 22.569], [3.136, 1.139, 21.175], [7.536, 8.643, 15.186], [4.886, 3.621, 22.93], [1.391, 8.867, 22.932], [8.468, 4.825, 18.586], [10.137, 6.387, 21.176], [4.986, 7.753, 19.199], [1.39, 3.62, 22.942], [1.388, 0.81, 22.992], [8.388, 0.814, 22.991], [6.552, 8.028, 16.9], [8.385, 6.065, 22.989], [6.645, 3.666, 20.983], [4.889, 0.812, 22.984], [4.9, 10.266, 19.185], [4.889, 2.253, 21.459], [6.646, 8.916, 20.977], [1.509, 1.202, 17.455], [1.388, 7.502, 21.457], [1.387, 6.064, 22.99], [8.389, 7.504, 21.458], [1.518, 6.643, 17.438], [4.904, 1.79, 15.629], [6.054, 5.26, 16.43], [10.336, 7.756, 17.418], [3.226, 7.865, 17.204], [10.138, 10.164, 22.563], [3.193, 9.164, 18.832], [1.238, 10.223, 18.798], [6.596, 2.656, 17.468], [3.14, 6.388, 21.175], [6.641, 10.167, 22.562], [10.14, 8.916, 20.976], [10.114, 2.165, 17.387], [6.718, 3.957, 18.945], [8.571, 10.278, 18.662], [1.388, 2.255, 21.466], [8.39, 2.257, 21.464], [3.138, 10.164, 22.562], [8.394, 3.622, 22.941], [6.466, 0.126, 17.316], [3.868, 9.743, 13.2], [3.137, 4.916, 22.567], [6.642, 1.138, 21.172], [3.259, 0.037, 17.3], [4.89, 6.064, 22.992], [8.392, 8.87, 22.933], [4.888, 6.47, 17.516], [3.138, 8.916, 20.975], [1.55, 7.703, 19.336], [0.988, 6.381, 15.482], [4.476, 1.33, 13.482], [3.813, 4.703, 12.677], [8.374, 6.559, 17.368], [10.04, 0.471, 14.608], [3.488, 0.458, 10.466], [4.324, 7.136, 12.451], [7.238, 1.349, 12.262], [8.926, 7.345, 15.282], [8.562, 10.29, 15.909], [8.063, 2.609, 15.375], [3.238, 6.869, 9.707], [6.07, 3.448, 15.451], [2.902, 9.397, 15.273]]}, "structure_after_r2SCAN": {"cell_angstrom": [10.5, 10.5, 28.0], "elements": "O Si Si Si O O O Si O O O O O O O Si O O Si Si O O Si O O Si O O Si O Si O Si O Si O O O Si O O O O O Si Si O O O Si O O O O Si O O Si O O O O O Si O Si O Si Si Si O O O O O Hf O Hf O O Hf Hf Hf Hf Hf O O O Hf O O O O Hf O Hf O O O O O O O O O O O O O Hf O Hf Hf O Hf Hf O O O O Hf Hf O O O Hf O O Hf O Hf Hf Hf O O O Hf O O O O Hf O O O Na Na Na In Na O O O O O Na In Na", "tags": "11101010011010101100010010001110100001111110111101101010100001010011101011112111111121212122222122121222122212212221111121112221112222112212212111111111111111", "positions_angstrom": [[10.124, 6.521, 13.08], [7.389, 8.625, 10.119], [0.811, 7.004, 12.13], [6.634, 8.382, 7.265], [1.329, -0.039, 15.369], [3.826, 2.789, 8.58], [8.359, 9.787, 10.617], [9.465, 2.589, 8.033], [0.504, 2.255, 7.569], [6.542, 7.577, 13.687], [0.184, 7.642, 10.754], [0.215, 10.23, 7.527], [6.227, 8.445, 11.198], [9.564, 5.928, 5.846], [5.774, 3.186, 13.274], [0.152, 10.073, 5.891], [0.542, 3.159, 11.304], [6.656, 3.421, 10.777], [8.408, 1.641, 5.596], [4.251, 2.934, 7.04], [5.741, 6.997, 7.267], [3.12, 8.552, 10.432], [5.97, 5.375, 7.188], [7.142, 5.053, 6.124], [6.373, 5.907, 11.4], [5.689, 0.572, 5.858], [8.088, 7.968, 6.722], [10.138, 7.206, 8.156], [0.004, 1.792, 10.657], [1.591, 5.609, 11.674], [6.05, 4.802, 10.244], [8.391, 1.663, 7.231], [3.409, 3.532, 9.952], [6.766, 9.087, 8.707], [2.854, 0.858, 5.904], [1.548, 0.157, 5.232], [4.211, 0.313, 5.188], [1.169, 0.991, 9.77], [9.762, 6.851, 9.69], [10.551, 2.352, 14.047], [4.408, 4.839, 10.176], [8.55, 9.828, 13.359], [2.016, 4.328, 9.509], [4.683, 4.481, 6.741], [10.069, 6.114, 14.67], [3.295, 8.473, 12.004], [9.403, 4.637, 14.911], [9.349, 2.226, 9.592], [3.076, 2.492, 5.979], [9.197, 3.175, 14.226], [10.066, 5.277, 9.989], [6.43, 4.784, 8.624], [8.207, 7.237, 9.868], [9.149, 4.119, 7.636], [5.896, 7.255, 12.259], [2.651, 0.53, 7.514], [1.874, 7.991, 12.786], [9.586, 7.378, 6.623], [9.504, 0.503, 5.198], [8.792, 3.213, 5.197], [6.974, 1.133, 5.008], [3.403, 2.629, 11.227], [6.045, 9.573, 6.352], [6.999, 2.846, 12.269], [5.433, 1.809, 6.895], [8.686, 4.574, 6.143], [9.905, 0.853, 11.797], [8.421, 0.145, 11.99], [0.874, 4.575, 10.638], [1.196, 0.878, 8.148], [8.401, 3.465, 12.801], [10.424, 8.464, 5.725], [8.43, 1.672, 19.16], [3.146, 1.871, 17.148], [1.483, 1.793, 19.127], [8.324, 0.561, 17.331], [10.196, 0.4, 20.964], [3.168, 3.198, 18.615], [5.014, 4.383, 18.939], [8.324, 7.067, 19.161], [4.898, 0.572, 17.324], [10.139, 2.949, 18.694], [10.117, 8.116, 18.702], [6.714, 8.369, 18.594], [6.696, 4.179, 22.352], [1.167, 4.22, 18.279], [4.948, 8.131, 22.717], [4.868, 1.83, 19.06], [4.948, 6.763, 21.246], [3.317, 4.623, 17.07], [3.192, 2.928, 20.766], [6.696, 5.647, 20.958], [10.2, 2.928, 20.769], [10.196, 4.177, 22.355], [3.194, 0.399, 20.961], [7.511, 8.441, 15.282], [4.943, 2.882, 22.717], [1.449, 8.127, 22.718], [8.526, 4.102, 18.455], [10.195, 5.647, 20.962], [4.997, 7.029, 19.061], [1.448, 2.881, 22.729], [1.445, 0.07, 22.779], [8.446, 0.074, 22.778], [6.54, 7.243, 16.81], [8.442, 5.326, 22.776], [6.703, 2.926, 20.769], [4.947, 0.072, 22.771], [5.029, 9.543, 18.854], [4.947, 1.513, 21.245], [6.704, 8.176, 20.763], [1.594, 0.543, 17.238], [1.446, 6.762, 21.244], [1.445, 5.324, 22.776], [8.447, 6.764, 21.244], [1.61, 5.923, 17.217], [5.022, 1.108, 15.38], [6.249, 4.383, 16.646], [10.289, 6.767, 17.342], [3.31, 7.151, 17.034], [10.196, 9.424, 22.349], [3.233, 8.454, 18.61], [1.217, 9.445, 18.437], [6.708, 1.81, 17.298], [3.198, 5.648, 20.962], [6.698, 9.428, 22.348], [10.198, 8.177, 20.762], [10.178, 1.513, 17.189], [6.729, 3.251, 18.696], [8.56, 9.491, 18.56], [1.445, 1.515, 21.253], [8.448, 1.517, 21.251], [3.195, 9.424, 22.348], [8.451, 2.882, 22.728], [6.627, -0.741, 16.836], [3.755, 9.798, 12.732], [3.195, 4.176, 22.353], [6.7, 0.398, 20.958], [3.304, -0.68, 17.075], [4.948, 5.324, 22.779], [8.45, 8.131, 22.719], [4.951, 5.754, 17.432], [3.195, 8.176, 20.761], [1.616, 6.988, 19.098], [1.082, 6.061, 15.232], [4.038, 1.349, 13.378], [3.81, 4.677, 12.684], [8.301, 5.698, 16.994], [10.08, 0.399, 14.491], [3.504, 0.339, 10.554], [4.28, 7.131, 12.404], [7.222, 1.238, 12.03], [8.92, 7.12, 15.211], [8.964, 9.801, 15.871], [8.21, 2.218, 15.116], [3.075, 6.683, 9.392], [6.2, 2.765, 15.326], [2.923, 8.964, 14.901]]}, "run_times": ["melt and quench of 2 cells with the learned potential PET-MAD, 64 runs (158 atoms): 2,750 to 7,012 s each on 4 vCPUs (AMD EPYC, Intel Xeon).", "r²SCAN relaxation, 126 runs (158 atoms): 117 to 786 s each on 16 vCPUs (AMD EPYC, Intel Xeon).", "HSE06 single point, 4 runs (158 atoms): 365 to 646 s each on 16 vCPUs (AMD EPYC)."]}